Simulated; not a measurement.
{"formula": "Na3Bi", "space_group": "P6_3/mmc", "property": "surface energy and band edges", "of": {"face": "(0 0 0 1)", "termination": "Na, with NaBi at 1.60 Å beneath it as cut"}, "method": {"name": "r²SCAN+rVV10 on a slab, with HSE06 for the band edges that are marked so", "program": "dft", "known_error": "In our tests on ten faces, ionisation energies were on average 0.4 eV off in HSE06 and 0.8 in r²SCAN, and up to 1.1 and 1.7 too low (MgO), and seven faces' affinities 0.3 and 0.4 eV off on average, and up to 0.9 and 1.2; the surface energy is untested."}, "notes": ["The cut breaks 7.9 Na–Bi (3.20 Å) bonds per nm², besides 11.9 Na–Na (3.50 Å) contacts, for the two new faces together.", "The slab is bare and stoichiometric. A learned potential (PET-OMat) chose its cut and starting positions, from which r²SCAN+rVV10 relaxed it, with its middle held. A reconstruction may have been missed.", "The remaining notes are on the crystal's structure and ground state.", "Without spin–orbit coupling, the gap in r²SCAN+rVV10 of a compound of Pb, Bi or Po can be far wider than the real one, as it is in PbTe and Bi₂Te₃.", "With spin–orbit coupling a gap in r²SCAN+rVV10 is usually too narrow, so it needn't be nearer the real one than the gap without."], "caution": "Some of these results are doubtful; see the notes after them.", "structure": {"cell": {"a": 5.397, "c": 9.601}, "sites": [["Na", "2b", 0, 0, 0.25], ["Na", "4f", "1/3", "2/3", 0.5832], ["Bi", "2c", "1/3", "2/3", 0.25]], "relaxed_in": "r²SCAN+rVV10", "starting_structure": "a measured one from the Crystallography Open Database", "slab": {"atoms": 24, "thickness_A": 28.8, "surface_cell": {"a": 5.4, "b": 5.4, "gamma": 120.0}}}, "values": {"surface_energy_J_per_m2": 0.33, "ionisation_energy_eV": 2.91, "electron_affinity_eV": 2.63, "ionisation_energy_hse06_eV": 2.97, "electron_affinity_hse06_eV": 2.71, "gap_at_face_eV": 0.28, "tensile_surface_stress_averaged_over_directions_N_per_m": 0.4, "outer_atoms_move_out_from_slab_middle_A": {"Na": -0.12}}, "ground_state": {"method": "r²SCAN+rVV10", "program": "dft", "energy_above_hull_meV_per_atom": 0, "magnetic_order": "none"}, "notes_on_the_results": {"notes": ["The values leave out spin–orbit coupling, which takes the crystal's gap from 0.28 to 0.00 eV, and can move both band edges. If it inverts the bands, the real face may have states that cross the gap."]}, "run_times": {"this_property": ["The learned potential PET-OMat, first guess at the structure, which DFT may not use (8 atoms): 11 s on 4 vCPUs (AMD EPYC).", "The learned potential PET-OMat, screening and relaxations of candidate slabs, 3 runs (at most 128 atoms): from 40 s (1 face) to 6.2 min (13 faces) on 16 vCPUs, summing to 8.1 min.", "r²SCAN+rVV10 relaxation in a fixed cell, 6 runs (cell with vacuum): from 9 s (16 atoms, 25 k-points, 4 steps) to 37 s (40 atoms, 10 k-points, 5 steps) on 16 vCPUs (AMD EPYC), summing to 2.1 min.", "r²SCAN+rVV10 single point, 6 runs: from 5 s (8 atoms, 144 k-points) to 26 s (24 atoms, 6 k-points, cell with vacuum) on 4 vCPUs (AMD EPYC), summing to 66 s.", "r²SCAN+rVV10 single point, 6 runs (cell with vacuum): from 10 s (24 atoms, 36 k-points) to 31 s (40 atoms, 18 k-points) on 16 vCPUs (AMD EPYC), summing to 1.8 min.", "r²SCAN+rVV10 single point with band energies, 3 runs (cell with vacuum): from 12 s (24 atoms, 36 k-points, bands at 12 k-points) to 53 s (40 atoms, 18 k-points, bands at 22 k-points) on 16 vCPUs (AMD EPYC), summing to 1.9 min.", "r²SCAN+rVV10 single point with band energies, 2 runs (8 atoms, bands at 1 k-point): 4 s (81 k-points) and 5 s (75 k-points) on 4 vCPUs (AMD EPYC).", "HSE06 single point with band energies (8 atoms, 75 k-points, bands at 1 k-point): 14 s on 16 vCPUs (AMD EPYC).", "HSE06 single point with band energies, 2 runs (8 atoms, 75 k-points, bands at 3 k-points): 17 to 18 s each on 16 vCPUs (AMD EPYC).", "HSE06 single point, 3 runs (cell with vacuum): from 17 s (16 atoms, 9 k-points) to 59 s (24 atoms, 6 k-points) on 16 vCPUs (AMD EPYC), summing to 2.0 min.", "Together these used 4.5 vCPU-hours.", "These runs were for 3 cuts of its faces together."]}}